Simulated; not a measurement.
{"formula": "V3CoRh2", "space_group": "Cmmm", "property": "magnetic ordering temperature, exchange couplings and magnons", "method": {"name": "r²SCAN linear response, with a classical Monte Carlo", "program": "The DFT code and UppASD 6.0.2"}, "notes": ["The spins are turned slightly, with all the electrons free to relax, and the energy is mapped on E = −Σ J e·e over pairs of unit vectors, so a positive J favours parallel spins.", "The model leaves out anisotropy, which can hold a collinear order against a small gain.", "The Curie–Weiss temperature is much rougher than an ordering temperature, and can have the wrong sign where couplings compete.", "A coupling's neighbours are the number of such pairs that an atom of its first site has, on average.", "An element's sites are numbered as they come in the structure.", "The remaining notes are on the crystal's structure and ground state.", "r²SCAN puts the magnetic metals Cr, Fe and Co too low in energy beside many of their compounds, so one that has been made can seem unstable, most of all where that element is among its competing phases.", "r²SCAN can give a metal moments that are too large, or that the real one lacks, and can choose the wrong order."], "caution": "Some of these results are doubtful; see the notes after them.", "values": {"neel_temperature_K": null, "mean_field_temperature_K": null, "curie_weiss_temperature_K": -115, "model_keeps_the_order": false, "magnon_bandwidth_meV": null, "mean_spins_with_what_they_induce_μB": {"V1": 0.6, "V2": 0.75, "Co": 0.98}, "chief_couplings": [{"pair": "V2–Co", "distance_Å": 2.51, "neighbours": 0.5, "spins": "opposed", "J_meV": 5.0}, {"pair": "V2–Co", "distance_Å": 2.51, "neighbours": 0.5, "spins": "opposed", "J_meV": 1.2}, {"pair": "V2–Co", "distance_Å": 2.56, "neighbours": 1, "spins": "parallel", "J_meV": 5.4}, {"pair": "V2–Co", "distance_Å": 2.56, "neighbours": 1, "spins": "parallel", "J_meV": 3.2}, {"pair": "V2–Co", "distance_Å": 4.65, "neighbours": 2, "spins": "opposed", "J_meV": -3.1}, {"pair": "V1–Co", "distance_Å": 2.6, "neighbours": 1, "spins": "parallel", "J_meV": 4.9}, {"pair": "V1–Co", "distance_Å": 2.6, "neighbours": 1, "spins": "opposed", "J_meV": 3.5}, {"pair": "V2–V2", "distance_Å": 2.66, "neighbours": 2, "spins": "opposed", "J_meV": -0.5}, {"pair": "V2–V2", "distance_Å": 5.46, "neighbours": 2, "spins": "opposed", "J_meV": -3.6}, {"pair": "Co–Co", "distance_Å": 2.67, "neighbours": 2, "spins": "opposed", "J_meV": -27.5}, {"pair": "Co–Co", "distance_Å": 7.08, "neighbours": 2, "spins": "parallel", "J_meV": 8.9}, {"pair": "V1–V2", "distance_Å": 2.73, "neighbours": 2, "spins": "parallel", "J_meV": 2.5}, {"pair": "V1–V2", "distance_Å": 2.73, "neighbours": 2, "spins": "opposed", "J_meV": 0.6}, {"pair": "V1–V2", "distance_Å": 5.39, "neighbours": 4, "spins": "half opposed", "J_meV": -4.3}]}, "structure": {"cell": {"a": 3.834, "b": 11.464, "c": 7.076}, "sites": [["V", "4k", 0, 0, 0.2449], ["V", "8n", 0, 0.3302, 0.2397], ["Co", "4i", 0, 0.1691, 0], ["Rh", "2b", 0.5, 0, 0], ["Rh", "2c", 0.5, 0, 0.5], ["Rh", "4j", 0, 0.1664, 0.5]], "relaxed_in": "r²SCAN", "starting_structure": "a calculated one from the Alexandria database"}, "ground_state": {"method": "r²SCAN", "program": "dft", "energy_above_hull_meV_per_atom": 69, "magnetic_order": "antiferromagnetic", "kind_of_order_is_decided_in_this_method": false}, "notes_on_the_results": {"notes": ["In this calculation it is a metal. The moment on Rh3 (0.10 μB) counts as induced, and not as a spin. Induced moments are by Hirshfeld's partitioning.", "All of one atom's couplings add up to: V1 +2.19, V2 +29.7, Co +111 meV. In such a sum each counts as positive where it favours this order. The model fades them out between 12 and 24 Å, and each sum is of the faded ones, though the chief couplings are given whole. Pairs that the crystal's symmetry relates have different couplings in this order, which no Heisenberg model on a rigid lattice would give. The couplings are therefore averaged, and then add up to: V1 −0.55, V2 +28.2, Co +111 meV. In the model, parallel spins lie 35 meV per spin above this order, with the structure held.", "Cooled in UppASD, the model ends in a spiral or canted state, 2.6 meV per spin below this order. That gain is 11.1% of the cooled state's energy. In that state the V1–Co pairs at 2.60 Å that are opposed in this order have a mean cosine of +0.29, and the V1–V2 pairs at 5.39 Å that are parallel in this order have a mean cosine of −0.84. That is for the averaged couplings. With those that were calculated, a small turn lowers this order's energy markedly, so a canted state or another order may lie lower.", "In a classical Monte Carlo (UppASD) the cooled state orders at 219 K, against 350 K in mean field. Since that state isn't the collinear order that was calculated, neither of its temperatures is given as a value. Couplings from small turns may not hold so far from the calculated order, so they suggest only that turning some spins would lower it. Moments this small change their size as they turn, which the model leaves out, so the temperatures may be wrong by a factor of two or more.", "The response is on a k-mesh of 588 points, with a smearing of 0.1 eV.", "A metal's distant couplings converge slowly. In our test on 142 metals of up to 16 atoms, by the force theorem, a k-mesh 1.5 times as fine, with the couplings faded out by 36 Å, changed the mean-field temperature by a median 1%. It changed those stiffnesses and magnon speeds that we would give as values by a median 3%, and one in ten by over 14%, and it reversed the order's stability against small turns in 9 of the metals.", "The remaining notes are on the crystal's structure and ground state.", "The magnetic order is undecided, since the lowest states are too close to rank with confidence.", "In its magnetic order, a distortion shifts atoms by up to 0.01 Å, which is averaged out in the structure that is given."]}, "run_times": {"this_property": ["r²SCAN single point (12 atoms, 96 k-points, spin-polarised, light settings): 42 s on 4 vCPUs (Intel Xeon).", "r²SCAN single point with exchange couplings (12 atoms, 588 k-points, spin-polarised): 45 min on 60 vCPUs (Intel Xeon).", "UppASD, classical Heisenberg Monte Carlo temperature scan with the model's ground state (8 spins and 11,884 couplings per cell, supercells of some thousands of spins): 12 min on 4 vCPUs (AMD EPYC).", "Together these used 46 vCPU-hours."]}}